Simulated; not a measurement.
{"film": "amorphous InGaZnO₄ of low density (5.53 g/cm³)", "defect": "an oxygen vacancy", "method": "Plane-wave PAW DFT in VASP 6.6.1, with the potentials In_d, Ga_d_GW, Zn, O and H, at 450 eV, in a periodic amorphous cell of about 72 metal atoms, made self-consistent at the one k-point (¼, ¼, ¼). Each run begins with a rough one in PBEsol, which in a charged cell gives a BRMIX warning, as it starts from neutral atoms. Every run is a single point at a structure that r²SCAN relaxed in our DFT code, in a cell that a learned potential had quenched. A defect's structure is a minimum from a search about one site. It needn't be the lowest there, nor its charge the stable one. The cell has one defect for about 100 O, and a uniform background cancels any charge. Its O are matched to the perfect film's by the least movement, which also names any vacant site, and a distance from the defect is from the nearest of that site and its H. r²SCAN and LAK are meta-GGAs, and HSE06 is a screened hybrid. A shift is a core electron's binding energy, as XPS sees it, less its element's mean in the perfect cell. An initial-state shift has no hole, and is that of the depth of r²SCAN's 1s level, for the metals too. A shift with the hole comes from the cost in total energy of taking an electron from one atom's O 1s, In 3d, Ga 2p or Zn 2p shell and out of the cell, while the valence electrons relax, without spin, and the atoms and the other core electrons are held. That cost less the 1s level's depth is set against its mean over eight O, or two atoms of that metal, drawn at random from the perfect cell, and the difference is added to the initial-state shift. A defect's cell is aligned with the perfect one on the levels of the half of the atoms that lie furthest from the defect. The atoms described are any hydroxyl's O, the nearest metal to any H on metal and, where electrons are trapped, the nearby metal or pair of metals whose spheres gain most s electrons in r²SCAN. Beside an H, those must also match the metals that hold the electrons in our DFT code. If that leaves no O or no metal, the most changed one is added, which is that within 4 Å whose 1s level the defect moves most, up or down. In, Ga and Zn count as bonded to O within 2.65, 2.35 and 2.5 Å, and to H within 2.45, 2.2 and 2.25, and H to O within 1.3.", "film's_making": "The film is modelled by 8 cubic, periodic and stoichiometric cells of 168 atoms, with no surface and no hydrogen of their own. A learned potential cooled each from a melt, at 10 K/ps from 1,900 to 700 K, in a swollen box that it then released, which left it less dense, with wider voids. r²SCAN relaxed the cells to zero pressure, though a cube keeps a shear stress of about 1 GPa, and aged them: it put a vacancy (neutral, and +2) or a proton at each O, or a hydride beside each metal atom, relaxed, undid that and relaxed again, and kept any form that was over 0.04 eV lower with no O–O or metal–metal bond. A wider search can still find lower ones. A sputtered or ALD film isn't made so, and its structure may differ.", "known_errors": "An initial-state shift can have the wrong sign beside a defect: in our first 450 or so defects, r²SCAN's hole added 0.4 to 1.0 eV at a hydroxyl, and took 0.3 to 1.0 eV from a metal with trapped electrons, 0.2 ± 0.1 from a hydride's metal and 0.1 ± 0.2 from an O beside a vacancy. Beside a charged defect that was alone, with no free carriers, the shifts would be roughly 0.2 eV higher for each positive charge and lower for each negative one, which can be 100% of them, and that isn't added. The few drawn atoms leave the zero of the shifts with a hole unsure by about 0.04 eV, or 8% of a shift of 0.5 eV. In five defects' cells, a cutoff of 600 eV or four k-points moved r²SCAN's shifts by at most 0.01 eV, or 2% of their mean size. Between gases, such shifts were within about 5% of those of PySCF with all electrons, though each metal had only two or three gases. No larger cell was tried, and no second code has repeated a film.", "lab_check": "Against hydroxyls' measured O 1s shifts in eight crystalline hydroxides and oxyhydroxides, r²SCAN's were 14% (0.16 eV) off on average, mostly too small, which passes our bar of 25%. LAK's and HSE06's were 12% off. In amorphous InGaZnO₄, ZnGa₂O₄ and ZnAl₂O₄, seven separations of O 1s from a metal's line, less the same in that metal's own oxide, were 92% (0.23 eV) off in r²SCAN, which misses that bar, though the sources themselves scatter by 0.1 to 0.3 eV. The shifts of metal–metal bonds in GaSe and InSe had the right sign and were 33% too small, but are too few for a test. No shift at a vacancy or a hydride was checked.", "series": "XPS shifts: oxygen vacancies in amorphous InGaZnO₄ of low density (5.53 g/cm³)", "cell": {"name": "cell 4, site 114", "atoms_with_no_defect": "In24 Ga24 Zn24 O96", "side_Å": 13.16, "film's_density_g/cm³": 5.53}, "charge": "0", "metals_about_the_vacant_site_in_the_perfect_film": "InGa2Zn", "atoms_within_4_Å_of_the_defect_or_described_below,_by_their_numbers_in_this_cell,_xyz_in_Å": "the vacant site: 0.00 0.00 0.00; Ga 35: 1.49 -0.18 -0.74; Zn 66: -0.50 -1.65 -0.34; O 147: -1.32 -0.47 -1.74; In 22: 1.10 0.30 2.13; Ga 24: -2.01 1.12 -1.08; O 156: -2.41 1.00 0.75; O 134: 2.63 -0.39 0.79; O 96: 0.20 2.12 1.79; O 105: 2.19 1.52 -1.32; O 77: 1.62 -0.95 -2.41; O 128: -1.08 2.62 -1.68; O 94: 0.14 -1.24 3.06; Ga 33: -1.65 2.22 1.92; Zn 53: -1.39 -2.01 2.38; O 98: -1.68 -3.01 0.68; Zn 69: 0.89 2.82 -1.91; O 104: -0.11 -3.12 -1.65; In 8: -0.27 -1.27 -3.39", "about_this_form": ["In r²SCAN this form's highest filled level lies 0.3 to 0.7 eV under the conduction edge. "], "atoms": [{"line": "O 1s of atom 77", "is": "the most changed O within 4 Å", "neighbours_(and_how_many_O_each_metal_has)": "Ga at 1.84 Å (3 O), Zn at 1.95 Å (4 O), In at 2.16 Å (6 O)", "from_the_defect_Å": 3.06, "in_the_perfect_film": "Ga at 1.80 Å (4 O), Zn at 1.99 Å (4 O), In at 2.17 Å (5 O)", "moved_from_there_Å": 0.09, "initial-state_shift_in_r²SCAN_eV": -0.78, "of_which_the_change_from_the_perfect_film_eV": -0.34, "shift_with_the_hole_eV": {"r²SCAN": -1.03, "LAK": -1.06, "HSE06": -1.11}}, {"line": "Ga 2p of atom 35", "is": "a metal with a share of the trapped electrons", "neighbours": "O at 1.84, 1.92 and 1.92 Å; nearest metal Zn at 2.51 Å", "from_the_defect_Å": 1.67, "in_the_perfect_film": "O at 1.80, 1.86, 1.86 and 1.87 Å; nearest metal Zn at 3.01 Å", "moved_from_there_Å": 0.22, "s_electrons_gained_in_r²SCAN": 0.09, "initial-state_shift_in_r²SCAN_eV": -0.01, "of_which_the_change_from_the_perfect_film_eV": 0.1, "shift_with_the_hole_eV": {"r²SCAN": -0.7, "LAK": -0.72, "HSE06": -0.77}}, {"line": "Zn 2p of atom 66", "is": "a metal with a share of the trapped electrons", "neighbours": "O at 2.01, 2.01 and 2.06 Å; nearest metal Ga at 2.51 Å", "from_the_defect_Å": 1.76, "in_the_perfect_film": "O at 1.94, 1.98, 2.00 and 2.02 Å; nearest metal Zn at 2.94 Å", "moved_from_there_Å": 0.37, "s_electrons_gained_in_r²SCAN": 0.06, "initial-state_shift_in_r²SCAN_eV": 0.63, "of_which_the_change_from_the_perfect_film_eV": 0.41, "shift_with_the_hole_eV": {"r²SCAN": -0.16, "LAK": -0.18, "HSE06": -0.24}}], "other_atoms_within_4_Å": {"columns": "the atom (and its neighbours), its distance from the defect in Å, its initial-state shift in r²SCAN, and the change in that from the perfect film, in eV", "rows": ["O 147 (InGaZn, was InGaZn2) 2.23 -0.33 -0.17", "In 22 (4 O, was 5 O) 2.42 0.08 0.21", "Ga 24 (4 O, was 5 O) 2.54 -0.21 -0.13", "O 156 (Ga2Zn) 2.72 0.15 0.15", "O 134 (InGa2) 2.78 0.07 -0.18", "O 96 (InGaZn) 2.78 -0.09 0.19", "O 105 (Ga2Zn) 2.97 0.30 -0.22", "O 128 (Ga2Zn) 3.30 0.14 0.05", "O 94 (InZn2) 3.31 -0.36 0.03", "Ga 33 (4 O) 3.37 -0.16 0.05", "Zn 53 (4 O) 3.42 0.03 0.05", "O 98 (Zn5) 3.52 0.40 0.01", "Zn 69 (4 O) 3.52 0.59 -0.02", "O 104 (InGaZn2, was GaZn2) 3.53 -0.17 0.02", "In 8 (6 O, was 5 O) 3.63 -0.17 -0.04"]}, "initial-state_shifts_in_r²SCAN_of_the_cell's_95_O": {"mean_change_from_the_perfect_film_of_the_10_within_4_Å_eV": -0.05, "greatest_eV": {"here": 0.98, "at_the_same_sites_in_the_perfect_film": 0.95}, "number_over_+0.8_eV": {"here": 4, "at_the_same_sites_in_the_perfect_film": 4}}, "mean_seconds_for_one_hole_on_16_vCPUs,_with_the_last_two_starting_from_r²SCAN's_orbitals": {"the start in PBEsol": 250, "r²SCAN": 421, "LAK": 542, "HSE06": 2707}, "run_times": ["r²SCAN ground state, with core levels and field gradients, in VASP, 2 runs (167 to 168 atoms): 605 to 858 s each on 16 vCPUs (AMD EPYC).", "single points with a core hole in r²SCAN, then LAK, then HSE06, in VASP, 3 runs (167 atoms): 3,545 to 4,224 s each on 16 vCPUs (AMD EPYC, Intel Xeon).", "LAK ground state, with core levels and field gradients, in VASP (167 atoms): 690 s on 16 vCPUs (AMD EPYC).", "HSE06 ground state, with core levels and field gradients, in VASP (167 atoms): 2,784 s on 16 vCPUs (AMD EPYC)."]}